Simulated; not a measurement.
{"formula": "HfNbMn4", "space_group": "F-43m", "property": "electric field gradients and quadrupole couplings", "method": {"name": "r²SCAN", "program": "dft", "known_error": "In our tests on 74 crystals, none a known magnet or with a U, 83 quadrupole couplings lay typically 10% from the measured ones, but small ones can be far off, and in four salts with nearly degenerate d orbitals Fe's Mössbauer splittings were mostly 1.6 to 3 times too large."}, "notes": ["The gradients are for atoms at rest. Vzz is the tensor's principal value of largest size. A coupling is the size of eQVzz/h, for the isotope's tabulated quadrupole moment Q (Stone, IAEA, INDC(NDS)-0833, 2021).", "Spin–orbit coupling is left out, which can move the gradients at and beside Hf. In our tests it moved some heavy elements' by next to nothing, and Bi's in Bi₂Se₃ by over half.", "The remaining notes are on the crystal's structure and ground state.", "r²SCAN can give a metal moments that are too large, or that the real one lacks, and can choose the wrong order.", "r²SCAN's large moments on Mn made several metals' volumes over 5% too large in our tests."], "caution": "Some of these results are doubtful; see the notes after them.", "structure": {"cell": {"a": 7.193}, "sites": [["Hf", "4a", 0, 0, 0], ["Nb", "4c", 0.25, 0.25, 0.25], ["Mn", "16e", 0.6252, 0.6252, 0.6252]], "relaxed_in": "r²SCAN", "starting_structure": "a calculated one from the Alexandria database"}, "values": {"sites": {"Hf": {"Vzz_1e21_V_per_m2": -3.11, "asymmetry": 0.73, "isotope": "177Hf", "quadrupole_coupling_size_MHz": 254, "highest_NQR_line_MHz": 51.3}, "Nb": {"Vzz_1e21_V_per_m2": -4.53, "asymmetry": 0.68, "isotope": "93Nb", "quadrupole_coupling_size_MHz": 35.0, "highest_NQR_line_MHz": 5.62}, "Mn": {"Vzz_1e21_V_per_m2": -1.21, "asymmetry": 0.07, "isotope": "55Mn", "quadrupole_coupling_size_MHz": 9.63, "highest_NQR_line_MHz": 2.89}}}, "ground_state": {"method": "r²SCAN", "program": "dft", "energy_above_hull_meV_per_atom": 38, "magnetic_order": "antiferromagnetic"}, "notes_on_the_results": {"notes": ["Among the atoms of Mn, Vzz lies along 4 different directions.", "By Löwdin's projections, Mn's d orbitals hold 5.67 electrons, and dxy + dx²−y² − (dxz + dyz)/2 − dz² is −0.04, with z along the axis of Vzz. These counts move charge from anions to cations, so they compare only between sites with like neighbours, and to about 0.03 electron. A positive imbalance makes Vzz more positive, but uneven p orbitals, which aren't counted, often outweigh it.", "At Hf and Nb, a coarser mesh of k-points may change the gradient by up to a quarter, or by 0.04 × 10²¹ V/m² where it is small.", "The gradients are those of the magnetic state, whose order, uneven filling of the orbitals or slight distortion can give a site a gradient or an asymmetry that the structure's symmetry forbids. Where it makes a site's atoms differ, the largest is given. Vzz runs from −1.21 to −1.00 at Mn. An NQR line leaves out the hyperfine field of that order, which would split it.", "The remaining notes are on the crystal's structure and ground state.", "In its magnetic order, a distortion strains the crystal by up to 2.0% and shifts atoms by up to 0.09 Å, which is averaged out in the structure that is given."]}, "run_times": {"this_property": ["r²SCAN single point with electric field gradients, 2 runs (12 atoms, spin-polarised): 45 s (500 k-points) and 3.5 min (1,183 k-points) on 16 vCPUs.", "r²SCAN single point (12 atoms, 500 k-points, spin-polarised): 2.1 min on 16 vCPUs (Intel Xeon).", "Together these used 1.7 vCPU-hours."]}}